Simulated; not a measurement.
{"subject": "A step of wet etching: the Si–Si bond of SiH₂–Si on an edge of a ten-atom cage cut from silicon and capped with H, as on a (100) face, attacked in water by water, helped by NH₃, with 3 further water molecules", "context": "The cluster is a free molecule that stands for one site of silicon, with no lattice to hold it. The etchant is met in ammonia and the SC-1 clean. Clusters and etchants are crossed systematically, so this needn't be a workable etch, and one step's rate isn't a film's etch rate.", "cluster_smiles": "[SiH2]1[SiH]2[SiH2][SiH]3[SiH2][SiH]1[SiH2][SiH:2]([SiH2]2)[SiH2:1]3", "etchant_smiles": "[OH2:3].N", "numbered_atoms": "1 is the centre, 2 leaves it, and 3 or an atom like it attacks. Protons on N, O, S and halogens are free to move, so the names are of the starting forms.", "total_charge": 0, "method": {"search": "A learned potential (OrbMol-v2), with a correction for the solvent that we fitted to DFT, searched at random for the complexes, intermediates and saddles, with protons passing directly or by way of the other molecules. It kept only paths on which the named etchant breaks the named bond, though a water may bind the centre too, and which leave the cluster's other bonds whole. So an attack by another of the molecules, on another bond or on a capping group may be faster. Most of that search ran on a quicker network that we taught to copy the potential, which then refined the lowest. All structures are closed shells, so no path by way of radicals, or of the solid's own electrons and holes, was searched.", "structures_and_vibrations": "B3LYP-D4 in PySCF, in a C-PCM continuum of water with SMD's radii (but at least 2 Å for metals), then converged the lowest candidates, followed each saddle downhill to both its ends by relaxations in short steps, and gave the vibrations, by differences of its forces. Its basis is def2-SVP on H to F, and def2-TZVP on heavier atoms without the main groups' f functions, with diffuse functions on N, chalcogens and halogens. Every structure, vibration and energy here is from DFT or beyond. ", "energies": "Final energies are single points by PySCF, in the def2-TZVPD basis with density fitting, in SMD's continuum of water at 25 °C, with SMD18's radii for Br and I and at least 2 Å for each metal. Elements past Kr have def2's scalar-relativistic core potentials, and there is no other relativity, no spin–orbit coupling and no counterpoise correction. The second continuum is C-PCM, with 1.2 times the van der Waals radii (1.32 Å for H, and at least 2.4 Å for metals) and no surface tensions. The values in a vacuum are on the same structures. There most ions with two or more negative charges don't bind their last electrons, which only the basis holds in. CCSD(T) is a composite estimate of its basis limit in a vacuum, with ωB97M-V's solvation energy added: Hartree–Fock in quadruple zeta, MP2's correlation extrapolated from triple and quadruple zeta (both by PySCF), and Psi4's DLPNO-CCSD(T) less its local MP2 in triple zeta, with its normal cut-offs, but for a tight one on pairs and looser ones on triples. The bases are jun-cc-pV(n+d)Z for H, B to F and Al to Cl, cc-pwCVnZ for the d block, and aug-cc-pwCVnZ less its highest diffuse shell for the heavier p block, with core potentials from Cu on. The d block's outer cores and the heavier p block's d shells are correlated, and other cores are frozen. On 14 small reactions of ours, the local approximation was 0.014 eV (0.6% of their mean size) from canonical CCSD(T) on average, and at most 0.04 eV (3%), and bound every complex a little too weakly.", "charges_and_bond_orders": "Charges, Wiberg's bond orders (both in intrinsic atomic orbitals) and frontier levels are ωB97M-V's in SMD. Atoms are numbered by their lines in that point's own structure, and angles are in degrees.", "free_energies": "A free energy adds to each method's energy the zero-point and thermal terms of a rigid rotor and harmonic oscillator, with Grimme's free-rotor entropy for soft modes, at 1 mol/L. Each state is the lowest arrangement that was found for it, with no symmetry number or entropy of conformers, so values are for one bond. Changes of conformer and of hydrogen bonds, the moves of protons away from an intermediate's centre or within the reactants' and products' complexes, and a metal's uptake of water are all taken to be fast.", "barriers_and_rates": "The barrier is the largest rise in free energy along the path, from the separate reactants, their complex, or any intermediate that is reached before that rise's top. B3LYP-D4, with estimated thermal terms, judges which minima off the path are so reached. But where such a minimum seemed deep enough to raise the barrier, and its way in lay within about 30 kJ/mol of that top, ωB97M-V at 25 °C settles it for all methods. Every method's barrier is along the path that is lowest by ωB97M-V, which needn't be its own lowest. Rates are Eyring's, with no tunnelling or recrossing. The continuum is that of pure water at 25 °C at every temperature, which is a rough stand-in for a hot or concentrated bath, and its own entropy is counted in the energy. Bringing molecules together costs a gas's entropy here, so a barrier from the separate reactants probably grows too fast with temperature, by roughly 15 kJ/mol in 100 K, and these rates give no reliable activation energy."}, "known_errors": "These calculations missed their check against measurements, in every method. On 31 measured rates of molecules in water, ωB97M-V's barriers are 13 kJ/mol (17%) off on average, which is over a hundredfold in rate. It orders 49 of 53 clearly different pairs of molecules' rates rightly, but its differences are about as far off as the measured ones are large. Against 19 etch rates of Si, Ge and their compounds, each taken as one site's barrier, it's 27 kJ/mol (30%) off, and orders only 16 of 21 clear pairs rightly, so it doesn't predict selectivities. Its 22 activation energies are 30 kJ/mol (51%) too low on average. No molecule tested an oxidation, fluoride's attack on Si, or any bond of Si or Ge but Si–O, and nothing tested HfO₂, ZrO₂, a low-k film or any III–V compound but AlN. For Si–Si and Si–H bonds, ωB97M-V's barriers are 4 kJ/mol (5%) off on average against five etch rates of silicon, in baths with no oxidant. Water's own path also runs in such a bath, so a barrier above water's doesn't mean that this etchant slows the step. In our own tests, three new searches in place of the one, with an earlier and less thorough way of following them up, moved 102 barriers by 4 kJ/mol (6%) on average, 13 of them by over 10, and by at most 26. Converging and vibrating the structures again in a triple-zeta basis on every atom moved 21 smaller cases' barriers by 1.2 kJ/mol (1.4%) on average, and by at most 4. The forces leave out the grid's response. Adding it, on a finer grid, moved 34 structures' free energies by 0.3 kJ/mol on average (0.4% of a typical barrier), and by at most 3.", "separate_reactants": {"about": "The zero of every level is the cluster alone at 1 mol/L, and the etchant together with its waters at 1 mol/L, each in the continuum.", "cluster": {"centre": "Si10", "centre's_charge": 0.24, "centre's_neighbours": [{"atoms": "Si10–Si8", "group": "SiH(Si)(Si), which leaves", "length_ang": 2.347, "bond_order": 0.99, "charge": 0.03}, {"atoms": "Si10–Si4", "group": "SiH(Si)(Si)", "length_ang": 2.348, "bond_order": 0.99, "charge": 0.03, "angle_from_the_leaving_atom": 110}, {"atoms": "Si10–H25", "group": "H", "length_ang": 1.49, "bond_order": 0.96, "charge": -0.1, "angle_from_the_leaving_atom": 110}, {"atoms": "Si10–H26", "group": "H", "length_ang": 1.49, "bond_order": 0.96, "charge": -0.1, "angle_from_the_leaving_atom": 110}], "highest_filled_eV": -9.508, "lowest_empty_eV": 0.382}, "etchant_with_its_waters": {"molecules": "NH₃ + 4 H₂O", "highest_filled_eV": -10.638, "imaginary_modes_counted_as_real_per_cm": ["34i"]}}, "mechanism": "direct: no adduct of the new group was found to lie on the path", "lowest_path_found": [{"point": "the reactants' complex", "molecules": "Si₁₀H₁₆ + NH₃ + 4 H₂O", "free_energy_at_25_C_kJ_per_mol": {"ωB97M-V": 27.7, "PBE0-D3(BJ)": 25.1, "r²SCAN-D4": 28.3, "LC-ωPBE-D3(BJ)": 25.2, "ωB97M-V in C-PCM": 38.2}, "energy_without_thermal_terms_by_ωB97M-V_kJ_per_mol": -27.4, "centre": "Si10", "centre's_charge": 0.24, "centre's_neighbours": [{"atoms": "Si10–Si8", "group": "SiH(Si)(Si), which leaves", "length_ang": 2.348, "bond_order": 0.99, "charge": 0.03}, {"atoms": "Si10–Si4", "group": "SiH(Si)(Si)", "length_ang": 2.347, "bond_order": 0.99, "charge": 0.03, "angle_from_the_leaving_atom": 110}, {"atoms": "Si10–H30", "group": "H", "length_ang": 1.488, "bond_order": 0.96, "charge": -0.1, "angle_from_the_leaving_atom": 110}, {"atoms": "Si10–H31", "group": "H", "length_ang": 1.49, "bond_order": 0.96, "charge": -0.1, "angle_from_the_leaving_atom": 109}]}, {"point": "saddle 1", "what": "Between the two ends of its descents, Si10–O15 forms, Si10–Si8 breaks and H41 moves from O15 to N12.", "unstable_mode_per_cm": "897i", "that_mode_mostly_changes": ["N12–H41", "O15–H41"], "free_energy_at_25_C_kJ_per_mol": {"ωB97M-V": 74.1, "PBE0-D3(BJ)": 70.5, "r²SCAN-D4": 68.1, "LC-ωPBE-D3(BJ)": 78.5, "ωB97M-V in C-PCM": 79.6}, "energy_without_thermal_terms_by_ωB97M-V_kJ_per_mol": 24.0, "centre": "Si10", "centre's_charge": 0.51, "centre's_neighbours": [{"atoms": "Si10–Si8", "group": "SiH(Si)(Si), which leaves", "length_ang": 2.5, "bond_order": 0.75, "charge": -0.1}, {"atoms": "Si10–Si4", "group": "SiH(Si)(Si)", "length_ang": 2.354, "bond_order": 0.95, "charge": 0.0, "angle_from_the_leaving_atom": 97}, {"atoms": "Si10–O15", "group": "OH₂", "length_ang": 1.98, "bond_order": 0.33, "charge": -0.83, "hydrogen_bonds_accepted": 0, "angle_from_the_leaving_atom": 173}, {"atoms": "Si10–H30", "group": "H", "length_ang": 1.489, "bond_order": 0.91, "charge": -0.15, "angle_from_the_leaving_atom": 92}, {"atoms": "Si10–H31", "group": "H", "length_ang": 1.49, "bond_order": 0.9, "charge": -0.16, "angle_from_the_leaving_atom": 86}], "other_changing_bonds": [{"atoms": "N12–H41", "length_ang": 1.305, "bond_order": 0.43}, {"atoms": "O15–H41", "length_ang": 1.206, "bond_order": 0.44}]}, {"point": "intermediate 1", "what": "an intermediate with the bond broken and a new group on the centre", "molecules": "Si₁₀H₁₇O⁻ + NH₄⁺ + 3 H₂O", "free_energy_at_25_C_kJ_per_mol": {"ωB97M-V": 55.7, "PBE0-D3(BJ)": 57.1, "r²SCAN-D4": 53.2, "LC-ωPBE-D3(BJ)": 75.3, "ωB97M-V in C-PCM": 61.3}, "energy_without_thermal_terms_by_ωB97M-V_kJ_per_mol": -11.7, "centre": "Si10", "centre's_charge": 0.86, "centre's_neighbours": [{"atoms": "Si10–Si8", "group": "SiH(Si)(Si), which leaves", "length_ang": 4.196, "bond_order": 0, "charge": -0.39}, {"atoms": "Si10–Si4", "group": "SiH(Si)(Si)", "length_ang": 2.35, "bond_order": 0.96, "charge": -0.03, "angle_from_the_leaving_atom": 77}, {"atoms": "Si10–O15", "group": "OH", "length_ang": 1.672, "bond_order": 0.73, "charge": -0.86, "hydrogen_bonds_accepted": 2, "angle_from_the_leaving_atom": 44}, {"atoms": "Si10–H30", "group": "H", "length_ang": 1.489, "bond_order": 0.91, "charge": -0.17, "angle_from_the_leaving_atom": 102}, {"atoms": "Si10–H31", "group": "H", "length_ang": 1.486, "bond_order": 0.93, "charge": -0.15, "angle_from_the_leaving_atom": 144}]}, {"point": "saddle 2", "what": "Between the two ends of its descents, H38 moves from O11 to Si8.", "unstable_mode_per_cm": "1268i", "that_mode_mostly_changes": ["O11–H38", "Si8–H38"], "free_energy_at_25_C_kJ_per_mol": {"ωB97M-V": 70.0, "PBE0-D3(BJ)": 63.2, "r²SCAN-D4": 51.4, "LC-ωPBE-D3(BJ)": 80.4, "ωB97M-V in C-PCM": 75.4}, "energy_without_thermal_terms_by_ωB97M-V_kJ_per_mol": 14.6, "centre": "Si10", "centre's_charge": 0.87, "centre's_neighbours": [{"atoms": "Si10–Si8", "group": "SiH(Si)(Si), which leaves", "length_ang": 4.189, "bond_order": 0, "charge": -0.18}, {"atoms": "Si10–Si4", "group": "SiH(Si)(Si)", "length_ang": 2.357, "bond_order": 0.94, "charge": -0.04, "angle_from_the_leaving_atom": 80}, {"atoms": "Si10–O11", "group": "OH", "length_ang": 1.639, "bond_order": 0.81, "charge": -0.95, "hydrogen_bonds_accepted": 2, "angle_from_the_leaving_atom": 39}, {"atoms": "Si10–H30", "group": "H", "length_ang": 1.494, "bond_order": 0.9, "charge": -0.18, "angle_from_the_leaving_atom": 106}, {"atoms": "Si10–H31", "group": "H", "length_ang": 1.494, "bond_order": 0.91, "charge": -0.17, "angle_from_the_leaving_atom": 142}], "other_changing_bonds": [{"atoms": "Si8–H38", "length_ang": 1.816, "bond_order": 0.58}, {"atoms": "O11–H38", "length_ang": 1.292, "bond_order": 0.34}]}, {"point": "the products' complex", "molecules": "Si₁₀H₁₇O⁻ + NH₄⁺ + 3 H₂O", "free_energy_at_25_C_kJ_per_mol": {"ωB97M-V": -22.7, "PBE0-D3(BJ)": -11.4, "r²SCAN-D4": -25.7, "LC-ωPBE-D3(BJ)": -13.5, "ωB97M-V in C-PCM": -15.1}, "energy_without_thermal_terms_by_ωB97M-V_kJ_per_mol": -74.3, "centre": "Si10", "centre's_charge": 0.91, "centre's_neighbours": [{"atoms": "Si10–Si8", "group": "SiH₂(Si)(Si), which leaves", "length_ang": 6.635, "bond_order": 0, "charge": 0.21}, {"atoms": "Si10–Si4", "group": "SiH(Si)(Si)", "length_ang": 2.363, "bond_order": 0.91, "charge": -0.04}, {"atoms": "Si10–O11", "group": "O", "length_ang": 1.616, "bond_order": 0.89, "charge": -1.03, "hydrogen_bonds_accepted": 3}, {"atoms": "Si10–H30", "group": "H", "length_ang": 1.498, "bond_order": 0.89, "charge": -0.19}, {"atoms": "Si10–H31", "group": "H", "length_ang": 1.499, "bond_order": 0.88, "charge": -0.2}]}], "barrier": {"at_25_C_kJ_per_mol": {"ωB97M-V": 74.1, "PBE0-D3(BJ)": 70.5, "r²SCAN-D4": 68.1, "LC-ωPBE-D3(BJ)": 80.4, "ωB97M-V in C-PCM": 79.6}, "range_over_the_methods_kJ_per_mol": 12.3, "that_range_as_percent_of_ωB97M-V's_barrier": 17, "by_ωB97M-V_it_runs": "from the separate reactants to saddle 1", "its_parts_by_ωB97M-V_kJ_per_mol": {"energy_in_a_vacuum": 39.6, "the_continuum": -15.6, "zero_point_energy": -3.4, "thermal_enthalpy": 2.3, "minus_T_times_entropy": 51.3}}, "rates": [{"celsius": 25, "barrier_by_ωB97M-V_kJ_per_mol": 74.1, "log10_of_the_rate_per_second_with_1_mol_per_L_of_etchant": {"ωB97M-V": -0.2, "PBE0-D3(BJ)": 0.4, "r²SCAN-D4": 0.9, "LC-ωPBE-D3(BJ)": -1.3, "ωB97M-V in C-PCM": -1.2}, "log10_of_the_dilute_rate_constant_from_the_separate_reactants_by_ωB97M-V_L_per_mol_s": -0.2}, {"celsius": 80, "barrier_by_ωB97M-V_kJ_per_mol": 84.2, "log10_of_the_rate_per_second_with_1_mol_per_L_of_etchant": {"ωB97M-V": 0.4, "PBE0-D3(BJ)": 1.0, "r²SCAN-D4": 1.3, "LC-ωPBE-D3(BJ)": -0.8, "ωB97M-V in C-PCM": -0.4}}], "net_reaction": {"about": "That bond's reaction with the neutral reagent, between separate molecules in the continuum with no explicit water, each at 1 mol/L but for water, which is pure. Against eight measured equilibria, ωB97M-V's net reactions are 28 kJ/mol (109%) too favourable for the four in which HF replaces a borate's OH, and 6 (47%) off on average for the rest.", "smiles": "O + [SiH2]1[SiH]2[SiH2][SiH]3[SiH2][SiH]1[SiH2][SiH]([SiH2]2)[SiH2]3 >> O[SiH2][SiH]1[SiH2][SiH]2[SiH2][SiH2][SiH2][SiH]([SiH2]1)[SiH2]2", "free_energy_at_25_C_kJ_per_mol": {"ωB97M-V": -30.1, "PBE0-D3(BJ)": -11.1, "r²SCAN-D4": -24.7, "LC-ωPBE-D3(BJ)": -14.2, "CCSD(T)": -21.5, "ωB97M-V in C-PCM": -32.1}, "energy_without_thermal_terms_by_ωB97M-V_kJ_per_mol": -50.3}, "other_saddles_or_held_points": {"about": "These are the structures' own B3LYP-D4 energies, with no thermal terms, above the reactants' complex. None is on the paths above.", "list": [{"between": ["the reactants' complex", "an adduct"], "is_a_saddle": true, "energy_kJ_per_mol": 45.4, "changing_bonds_ang": ["Si–O 2.41", "N–H 1.13", "O–H 1.44"]}, {"between": ["intermediate 1", "an adduct"], "is_a_saddle": true, "energy_kJ_per_mol": 52.5, "changing_bonds_ang": ["Si–Si 3.97"]}]}, "starts_in_the_search": 10771, "series": ["A bond on an edge of a ten-atom cage cut from silicon and capped with H, as on a (100) face, in which what changes is the centre's groups", "Si–Si bonds of a centre with H in cages cut from silicon, in which what changes is the site", "MH₂–M′ in a ten-atom cage, as on a (100) face, in which what changes is the elements", "SiH₂–Si on an edge of a ten-atom cage cut from silicon and capped with H, as on a (100) face with each etchant"], "run_times": ["search by a learned potential (OrbMol-v2) plus a model of solvation (42 atoms): 1,344 s on 32 vCPUs (AMD EPYC).", "convergence of saddles, with the descents to their ends, by B3LYP-D4 in C-PCM water, in PySCF, 4 runs (42 atoms): 1,805 to 8,872 s each on 32 vCPUs (AMD EPYC).", "relaxation of the lowest candidates by B3LYP-D4 in C-PCM water, in PySCF, 4 runs (42 atoms): 106 to 1,631 s each on 32 vCPUs (AMD EPYC, Intel Xeon).", "vibrations by B3LYP-D4 in C-PCM water, in PySCF, 17 runs (26 to 42 atoms): 543 to 1,999 s each on 32 vCPUs (AMD EPYC, Intel Xeon).", "def2-TZVPD single points in PySCF, in four functionals in SMD water, and in ωB97M-V also in C-PCM and a vacuum, 7 runs (42 atoms): 829 to 1,414 s each on 16 vCPUs (AMD EPYC, Intel Xeon).", "search by a learned potential (OrbMol-v2) plus a model of solvation, 3 runs (16 to 29 atoms): 37 to 433 s each on 16 vCPUs (AMD EPYC, Intel Xeon).", "relaxation of the lowest candidates by B3LYP-D4 in C-PCM water, in PySCF, 2 runs (26 to 29 atoms): 52 to 811 s each on 16 vCPUs (AMD EPYC).", "relaxation of the lowest candidates by B3LYP-D4 in C-PCM water, in PySCF, 2 runs (3 to 16 atoms): 17 to 155 s each on 4 vCPUs (AMD EPYC).", "vibrations by B3LYP-D4 in C-PCM water, in PySCF, 2 runs (3 to 16 atoms): 7 to 267 s each on 4 vCPUs (AMD EPYC).", "search by a learned potential (OrbMol-v2) plus a model of solvation (3 atoms): 10 s on 4 vCPUs (AMD EPYC).", "def2-TZVPD single points in PySCF, in four functionals in SMD water, and in ωB97M-V also in C-PCM and a vacuum, 3 runs (3 to 26 atoms): 18 to 874 s each on 4 vCPUs (AMD EPYC).", "def2-TZVPD single points in PySCF, in four functionals in SMD water, and in ωB97M-V also in C-PCM and a vacuum (29 atoms): 699 s on 8 vCPUs (AMD EPYC)."]}